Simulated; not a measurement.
{"formula": "CaSnN2", "space_group": "R-3m", "property": "lattice thermal conductivity", "of": {"temperature_K": 300}, "method": {"name": "the phonons' Boltzmann equation with three-phonon, four-phonon and isotope scattering, and wave-like tunnelling between branches, on forces from r²SCAN", "program": "The DFT code, phono3py 4.13 and FourPhonon 1.3, with our own scripts for the force constants", "known_error": "In our test of r²SCAN near 300 K on 44 crystals that are bonded in three dimensions, it lay typically 13% above single crystals' measured values and 50% above polycrystals', and one in ten was off by a factor of 2."}, "notes": ["The conductivity is a mean over directions, for the perfect lattice as it is at 0 K, whether or not that survives to this temperature.", "The force constants were fitted to the forces in 108 randomly displaced supercells, with Born charges found by perturbation theory with r²SCAN.", "The strongest bonds set the cubic forces' share, which says little of a loosely held atom.", "The carriers' medians are weighted by the heat that each mode carries, and that of the free path needn't be the product of the other two. These medians follow whichever modes still carry the heat, so more scattering can raise them.", "Branches are counted from the lowest at each wavevector.", "The phonons' mesh has 3,249 wavevectors, and a listed mode's share of the heat is that of all its equivalent wavevectors together. The modes nearest Γ also stand for the longer waves that the mesh misses, so their shares, and those of the lowest frequencies, depend on the mesh.", "Tunnelling between branches is in the conductivity, and is left out of the shares of the heat and of the medians.", "The grains' walls are taken to scatter every phonon. The values by axis within one grain include tunnelling.", "The crystal is taken as perfectly ordered, and any mixing of its elements on one kind of site, as in a solid solution, would usually lower the conductivity, and greatly if their masses differ widely.", "Wavevectors q are in the reciprocal axes of the conventional cell.", "The values leave out spin–orbit coupling.", "The remaining notes are on the crystal's structure and ground state.", "The gap in r²SCAN is typically 20 to 30% too narrow, by our tests."], "values": {"conductivity_W_per_m_K": 16, "conductivity_by_axis_W_per_m_K": {"a": 18, "b": 18, "c": 12}, "isotopically_pure_conductivity_W_per_m_K": 17, "conductivity_in_100_nm_grains_W_per_m_K": 11, "conductivity_by_axis_within_one_100_nm_grain_W_per_m_K": {"a": 12, "b": 12, "c": 6.8}, "frequency_below_which_heat_is_carried_in_100_nm_grains_cm-1": {"50%": 139, "90%": 285}, "percent_of_heat_by_the_lowest_three_branches_in_100_nm_grains": 68, "lattice_thermal_diffusivity_mm2_per_s": 6.5, "isochoric_heat_capacity_MJ_per_m3_K": 2.53, "heat_carriers": {"median_free_path_nm": 37, "median_speed_km_per_s": 3.8, "median_lifetime_ps": 9.7, "percent_of_heat_capacity_that_carries_half_the_heat": 1.9}, "frequency_below_which_heat_is_carried_cm-1": {"50%": 109, "90%": 246}, "percent_of_heat_by_frequency_cm-1": {"0 to 50": 20, "50 to 100": 27, "100 to 150": 21, "150 to 200": 13, "200 to 250": 9, "250 to 300": 4, "300 to 350": 2, "over 350": 4}, "percent_of_heat_by_branch": {"1": 14, "2": 33, "3": 31, "4": 7, "5": 7, "6": 5, "7 to 12": 4}, "modes_that_carry_the_most_heat": [{"branch": 3, "at": "q = (1/19, 0, 0)", "equivalent_wavevectors": 6, "frequency_cm-1": 44, "speed_km_per_s": 7.2, "lifetime_ps": 56, "percent_of_heat": 4.4}, {"branch": 2, "at": "q = (0, 1/19, 1/3)", "equivalent_wavevectors": 6, "frequency_cm-1": 40, "speed_km_per_s": 4.4, "lifetime_ps": 90, "percent_of_heat": 2.5}, {"branch": 3, "at": "q = (0, 0, 1/3)", "equivalent_wavevectors": 2, "frequency_cm-1": 48, "speed_km_per_s": 7.0, "lifetime_ps": 80, "percent_of_heat": 2.5}, {"branch": 2, "at": "q = (1/19, 0, 1/3)", "equivalent_wavevectors": 6, "frequency_cm-1": 40, "speed_km_per_s": 4.2, "lifetime_ps": 80, "percent_of_heat": 2.0}, {"branch": 2, "at": "q = (1/19, 0, 0)", "equivalent_wavevectors": 6, "frequency_cm-1": 25, "speed_km_per_s": 4.2, "lifetime_ps": 76, "percent_of_heat": 2.0}, {"branch": 3, "at": "q = (0, 1/19, 1/3)", "equivalent_wavevectors": 6, "frequency_cm-1": 64, "speed_km_per_s": 6.7, "lifetime_ps": 30, "percent_of_heat": 1.9}, {"branch": 1, "at": "q = (1/19, 0, 1/3)", "equivalent_wavevectors": 6, "frequency_cm-1": 40, "speed_km_per_s": 4.4, "lifetime_ps": 50, "percent_of_heat": 1.4}, {"branch": 2, "at": "q = (1/19, 1/19, 0)", "equivalent_wavevectors": 6, "frequency_cm-1": 47, "speed_km_per_s": 4.4, "lifetime_ps": 60, "percent_of_heat": 1.4}], "heat_capacity_weighted_anharmonic_linewidth_percent_of_frequency": 1.7, "cubic_forces_at_classical_thermal_displacements_percent_of_harmonic": 14, "four_phonon_percent_of_heat_carrying_phonons_scattering": 4, "tunnelling_percent_of_conductivity": 1}, "structure": {"cell": {"a": 3.308, "c": 16.536}, "sites": [["Ca", "3a", 0, 0, 0], ["Sn", "3b", 0, 0, 0.5], ["N", "6c", 0, 0, 0.2393]], "relaxed_in": "r²SCAN", "starting_structure": "a calculated one from the Alexandria database"}, "ground_state": {"method": "r²SCAN", "program": "dft", "energy_above_hull_meV_per_atom": 0, "magnetic_order": "none"}, "notes_on_the_results": {"notes": ["The conductivity would be 4% higher without four-phonon scattering, and 1% lower in the relaxation-time approximation.", "Our own correction for the longest sound waves, which phono3py's mesh samples poorly, gives 9% of the conductivity.", "By the fitted force constants, the lowest optical mode at Γ is 156 cm⁻¹, moving the atoms mostly perpendicular to c, with 70% of its kinetic energy on Ca and 29% on Sn; and the lowest mode of the waves that double the cell, at q = (0, 0, 3/2), is 84 cm⁻¹, moving the atoms mostly perpendicular to c, with 93% of its kinetic energy on Sn. A mode can be low because its atoms are heavy, so these shares needn't show which atom is held most loosely.", "A separate calculation of its harmonic spectrum, by frozen waves, found no imaginary mode at its own wavevectors."]}, "run_times": {"this_property": ["Drawing of randomly displaced supercells: 1 s on 4 vCPUs (Intel Xeon).", "r²SCAN single point, 112 runs: from 5 s (16 atoms, 2×2×2 k-mesh) to 23 s (32 atoms, 18 k-points) on 4 vCPUs (AMD EPYC), summing to 21 min.", "r²SCAN DFPT permittivity and Born charges with their ground state (4 atoms, 256 k-points, further k-points of its own for the field's response): 21 s on 4 vCPUs (AMD EPYC).", "phono3py and FourPhonon, phonon Boltzmann transport with three-phonon scattering and randomly sampled four-phonon processes, after a fit of force constants to given forces (4 atoms, 3,249 three-phonon q-points): 2.4 min on 16 vCPUs (AMD EPYC).", "Together these used 2.1 vCPU-hours."]}}